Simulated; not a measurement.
{"formula": "Ca3In2As4", "space_group": "Pnnm", "property": "point defect", "of": {"defect": "Mg on In's site"}, "method": {"name": "HSE06 supercell at one k-point, with the atoms held where r²SCAN+rVV10 left them after a search in PBEsol, and corrected for its size", "program": "VASP 6.6.1, with our DFT code for the band gap and the permittivities, and pydefect 0.10.1 for the correction"}, "notes": ["Charges from +1 to −1 were calculated, in a supercell of 72 atoms whose images lie 10.9 Å apart. There, at one mean-value k-point, away from Γ, VASP relaxed eight defect structures with PBEsol, and then, with r²SCAN+rVV10, the best at each charge that the defect held. A relaxation stops, often at its first step in the second functional, once it is predicted to gain under 4 meV more in the first or 8 meV in the second, and that gain is counted. One that runs out of steps may have up to 50 meV left. The size correction (after Kumagai and Oba) uses a static permittivity of 16 to 24 by axis.", "Only the nearest neighbours are listed, so longer bonds may be left out.", "A shallow level's depth isn't the hybrid's own, since the model takes its mass and permittivity from the study in r²SCAN."], "caution": "The crystal's structure or ground state is in some doubt; see the notes after the results.", "structure": {"cell": {"a": 6.606, "b": 16.095, "c": 4.314}, "sites": [["Ca", "2a", 0, 0, 0], ["Ca", "4g", 0.2779, 0.1954, 0], ["In", "4g", 0.14, 0.4117, 0], ["As", "4g", 0.2289, 0.827, 0], ["As", "4g", 0.2576, 0.5708, 0]], "relaxed_in": "r²SCAN+rVV10", "starting_structure": "a calculated one from the Materials Project"}, "values": {"host_band_gap_eV": 0.88, "stable_charges": [0, -1], "transition_levels": [{"charges": "0/-1", "above_valence_band_eV": 0.01, "below_conduction_band_eV": 0.86, "kind": "shallow acceptor"}]}, "ground_state": {"method": "r²SCAN+rVV10", "program": "our DFT code", "energy_above_hull_meV_per_atom": 0, "magnetic_order": "none"}, "notes_on_the_results": {"notes": ["VASP then ran HSE06 on two of the defect's structures and on the perfect cell, with the atoms held. Those are the states that were stable in r²SCAN or might become so, and the hybrid hasn't tested any other charge. The valence-band top is the perfect cell's highest level, moved by r²SCAN's step from its k-point to the true top, and the gap of 0.9 eV is HSE06's by our DFT code.", "As the Fermi level rises through the gap, the defect's charge goes from 0 to −1. (0/−1) is shallow: no deeper state of its hole was found, and a hydrogen-like model with a calculated band mass of 0.27 free-electron masses binds it by roughly 0.01 eV. No positive state was found to be stable in the gap.", "Counting from the valence-band top, the study from r²SCAN+rVV10's energies, in the same gap, has (0/−1) shallow, about 0.01 eV from the valence-band top by a hydrogen-like model.", "At a charge of −1, it has 4 As at 2.62 to 2.69 Å, where In had 4 As at 2.64 to 2.69 Å.", "The remaining notes are on the crystal's structure and ground state.", "Learned potentials relaxed some other structures of this formula and put them higher, and DFT didn't calculate them, so one may still be lower.", "At its size, the gap in r²SCAN+rVV10 is typically 20 to 40% too narrow, by our tests, and can be under half the real one."], "on_the_method": {"known_error": "Only two deep acceptors' levels were checked, which were 0.06 and 0.13 eV deeper than measured."}}, "run_times": {"this_property": ["Our DFT code, r²SCAN single point, 2 runs (18 atoms): 15 s (24 k-points) and 22 s (84 k-points) on 4 vCPUs (AMD EPYC).", "Our DFT code, r²SCAN single point with band energies (18 atoms, 48 k-points, bands at 90 k-points): 24 s on 16 vCPUs (AMD EPYC).", "Our DFT code, r²SCAN single point with band energies (18 atoms, 48 k-points, bands at 4 k-points): 20 s on 4 vCPUs (AMD EPYC).", "Our DFT code, HSE06 single point with band energies (18 atoms, 32 k-points, bands at 1 k-point): 1.9 min on 32 vCPUs (Intel Xeon).", "Our DFT code, r²SCAN single point with band energies (18 atoms, 64 k-points, bands at 4 k-points): 21 s on 4 vCPUs (AMD EPYC).", "Our DFT code, r²SCAN DFPT Γ-point phonons, permittivity and Born charges with their ground state (18 atoms, 84 k-points, further k-points of its own for the field's response): 8.8 min on 16 vCPUs (Intel Xeon).", "pydefect, finite-size charge corrections, 9 runs: 2 to 3 s each on 4 vCPUs, summing to 20 s.", "Its runs, timed or not, include those on the perfect crystal, and the semilocal search for the defect's structures."]}}